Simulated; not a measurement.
{"formula": "BaSiO3", "space_group": "P2_12_12_1", "property": "core-level shift in X-ray photoemission", "of": {"line": "O 1s", "reference": "IrO₂, in space group 136"}, "method": {"name": "r²SCAN without spin–orbit coupling, with a core electron taken out of one atom in a supercell of 80 atoms, and the valence electrons relaxed (ΔSCF). Our own script subtracts the reference crystal's result", "program": "VASP 6.6.1, with our DFT code and pydefect 0.10.1 for a charged supercell's images", "known_error": "In our tests on 16 lines of oxides with a gap, 11 shifts were 0.4 to 1.5 eV above the measured ones, by 1.1 on average, and the others, which were Ti's and those of the narrow-gap Bi₂O₂Se, were up to 0.8 below them."}, "notes": ["The hole leaves the supercell charged. The screening part includes a correction of +0.66 eV for its periodic images, with the electrons' permittivity of 2.8 that our DFT code gives in r²SCAN.", "Counted from the valence band's top, as the known error's measurements of such crystals are too, a shift tells as much of that top as of the atom's charge. Counted from the Fermi level, as most spectra are, the line would lie higher by up to that top's real distance from the conduction band. The top is r²SCAN's, whose error differs between kinds of state, so a small shift between two crystals with unlike tops may be the functional's.", "The sites of O are numbered as the structure lists them, and a value without a site is the mean over its atoms.", "A positive shift is a higher binding energy than the reference's. The initial-state part is from the level's depth in the ground state, and the screening part is positive where the hole is screened less well than in the reference. Satellites, vibrations and surfaces are left out.", "The level's depth is from the crystal's own cell, and the screening part from two runs of the supercell with the same settings, with the hole and without. There the hole's atom is a species of its own, and the others may have softer PAW files.", "The reference was calculated at its measured structure.", "The remaining notes are on the crystal's structure and ground state.", "A real form can lie above another if it is made at high pressure or temperature. DFT can also misrank two forms, as r²SCAN puts rutile above anatase, and hcp Co above bcc.", "The gap in r²SCAN is typically 20 to 30% too narrow, by our tests."], "structure": {"cell": {"a": 4.589, "b": 5.618, "c": 12.475}, "sites": [["Ba", "4a", 0.229, 0.1867, 0.1426], ["Si", "4a", 0.1759, 0.8004, 0.9266], ["O", "4a", 0.1771, 0.2794, 0.5434], ["O", "4a", 0.2408, 0.0762, 0.904], ["O", "4a", 0.2436, 0.6141, 0.8329]], "relaxed_in": "r²SCAN", "starting_structure": "a calculated one from the Materials Project"}, "values": {"binding_energy_from_the_valence_band_top_eV": 528.66, "binding_energy_shift_eV": -1.34, "initial_state_part_eV": -3.94, "screening_part_eV": 2.6, "binding_energy_from_the_valence_band_top_by_site_eV": {"O1": 529.72, "O2": 528.1, "O3": 528.15}, "binding_energy_shift_by_site_eV": {"O1": -0.28, "O2": -1.9, "O3": -1.85}, "initial_state_part_by_site_eV": {"O1": -3.14, "O2": -4.35, "O3": -4.33}, "screening_part_by_site_eV": {"O1": 2.85, "O2": 2.45, "O3": 2.49}, "counted_from": "the valence band's top", "reference_counted_from": "the Fermi level"}, "ground_state": {"method": "r²SCAN", "program": "our DFT code", "energy_above_hull_meV_per_atom": 15, "magnetic_order": "none"}, "notes_on_the_results": {"notes": ["The remaining notes are on the crystal's structure and ground state.", "The crystal lies 15 meV per atom above another structure of this formula, one from the Materials Project in space group C2/c."]}, "run_times": {"this_property": ["Our DFT code, r²SCAN DFPT permittivity and Born charges with their ground state (20 atoms, 32 k-points, further k-points of its own for the field's response): 21 s on 16 vCPUs (Intel Xeon).", "pydefect, image-charge correction: 2 s on 4 vCPUs (AMD EPYC).", "Its runs, timed or not, include those on its reference."]}}